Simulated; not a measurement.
{"conductor": "Al3Sc (L12)", "boundary": "Σ11 (113)[1-10] symmetric tilt boundary", "disorientation_deg": 50.5, "guest": "S in place of Al", "series": ["The resistance that guests add to the Σ11 (113)[1-10] symmetric tilt boundary of Al3Sc (L12)", "The resistance that S adds to conductors' grain boundaries"], "method": "Landauer transmission at zero bias between two semi-infinite perfect crystals, from plane-wave PAW DFT in our DFT code, in r²SCAN, PBEsol and LAK (the meta-GGA of Lebeda, Aschebrock and Kümmel), all on one structure. The junction's potential comes from a slab of 156 atoms, with about 15 Å or more of each crystal, k-points that span 38 Å or more, a Gaussian smearing of 0.1 eV and no search for lower electronic states. Each crystal's potential comes from a bulk run of its own. The plane waves fade out smoothly around 330 eV in r²SCAN, 300 eV in PBEsol and 570 eV in LAK. The conductance per area, G, is averaged over the electrons' energies at 300 K, with the atoms at rest, and is summed over 628 inequivalent k-points in r²SCAN, which the program refined. With G₁ and G₂ the perfect crystals' ballistic conductances, the specific resistance is 1/G − (1/G₁ + 1/G₂)/2, a formula that takes the arriving electrons' directions to be randomised. 1 fΩ m² is 10⁻¹⁵ Ω m². Those sizes and methods are of the cell with 1.81 guests per nm². The clean boundary has the same cutoffs, in its own repeat.", "structure_found_by": "The clean boundary is flat, ordered and at 0 K. 1,468 trials on interatomic potentials, ranked by the learned potential PET-MAD, proposed its forms, at the crystal's own composition. r²SCAN relaxed the best in a periodic bicrystal, whose boundaries are about 14 Å apart, and this is the lowest that ended soundly, or the simplest that ties with it. It was then set between two perfect crystals at r²SCAN's lattice, which were held at the offset of that bicrystal's grains, and r²SCAN relaxed the 19 Å between them again, in a slab with about 7 Å or more of each. At 0.9 guests per nm², a learned potential proposed the guest's sites, r²SCAN relaxed 7 of them, and the lowest sound one was taken. Each denser cell starts from that site in a smaller repeat, with no new search, so it needn't be the lowest form at its coverage, and whether it would form wasn't calculated. Every cell was relaxed as a bicrystal with guests at one of its two boundaries, whose grains could part and slide, and then between perfect crystals as the clean one was. The guests are an ordered array, and not a random one. The dilute guest had no moment over 0.1 μB, so no cell has spin.", "tests": "On 15 ordered grain boundaries in 11 conductors, 25 Å of each crystal in the slab changed the resistance by at most 0.5%. Relaxing a region about 10 Å thicker around each of those boundaries changed its resistance by at most 2%. As a second code, SIESTA with TBtrans repeated 200 of our smaller ordered boundaries in PBEsol, on the same structures and by the same formula. Of those, 95 had a guest, and 183 were drawn at random. It gave no result on 2 more. Our DFT code's whole resistance differed from SIESTA's by a median 1.3%, and by at most 20%. In seven null tests, in which the guest was the host's own atom in a shaken supercell, the resistance came within 1.5% of the clean boundary's, and our margin for a real change is twice that. Without the refined run, what the guests add in the main method moved by a median 0.2% of the clean boundary's resistance, and by at most 3%, in 51 cells of 19 cases. A null test at copper's coherent twin was then 3.6% off, so without that run the margin is 7% at a boundary that reflects under a tenth.", "lab_check": "We found no usable measurement of what a known amount of an impurity adds to a boundary's resistance. On elemental metals' clean boundaries this method missed its lab check, as in earlier studies, since real polycrystals resisted up to several times as much.", "the_dilute_site": {"about": "In r²SCAN, PBEsol and RPBE, on r²SCAN's structures, scaled to each method's lattice, at a fixed length and at 0 K. A negative energy favours the boundary over the guest's lowest such site in the bulk. In 20 tests, twice the area moved such an energy by about 0.04 eV on average (3 to 6% of the mean size), and by 0.2 eV at most. The lab check above isn't of these energies.", "sort": "in place of Al", "distance_from_the_boundary's_plane_A": 0.44, "segregation_energy_eV": {"r²SCAN": -1.01, "PBEsol": -0.85, "RPBE": -0.86}}, "by_coverage": [{"guests_per_nm2": 0.9, "guests'_spacing_along_their_rows_and_between_those_A": [10.0, 11.1], "doubts": ["Some of these results are doubtful; see the notes after them."], "results": {"r²SCAN": {"specific_resistance_fOhm_m2": 1.8, "conductance_per_fOhm_m2": 0.282, "perfect_crystal's_ballistic_conductance_per_fOhm_m2": 0.572, "percent_of_channels_reflected": 50.7, "program's_estimate_of_the_k_sum's_error_in_the_conductance_percent": 0.7}, "PBEsol": {"specific_resistance_fOhm_m2": 1.77, "conductance_per_fOhm_m2": 0.2853, "perfect_crystal's_ballistic_conductance_per_fOhm_m2": 0.575, "percent_of_channels_reflected": 50.4, "program's_estimate_of_the_k_sum's_error_in_the_conductance_percent": 0.6}, "LAK": {"specific_resistance_fOhm_m2": 1.84, "conductance_per_fOhm_m2": 0.2782, "perfect_crystal's_ballistic_conductance_per_fOhm_m2": 0.571, "percent_of_channels_reflected": 51.3, "program's_estimate_of_the_k_sum's_error_in_the_conductance_percent": 0.7}}, "clean_boundary's_specific_resistance_fOhm_m2": {"r²SCAN": 1.74, "PBEsol": 1.71, "LAK": 1.78}, "added_resistance_fOhm_m2": {"r²SCAN": 0.06, "PBEsol": 0.05, "LAK": 0.07}, "added_as_percent_of_the_clean": {"r²SCAN": 4, "PBEsol": 3, "LAK": 4}, "agreement": "All 3 methods with a value have it raise the resistance, by 3% to 4%.", "in_r²SCAN": {"guest's_neighbours_within_1.25_times_its_shortest_bonds_A": {"Sc": [2.47, 2.71, 2.8, 2.82], "Al": [2.64, 2.65]}, "widening_over_the_clean_boundary_A": 0.02, "grains'_slide_from_the_start_A": 0.06, "largest_change_in_a_distance_under_3.5_A_from_the_start_A": 0.03, "guest's_Bader_charge_e": -1.53}, "notes_on_the_results": {"doubts": ["In r²SCAN and PBEsol and LAK this cell or the clean one lacks the second, refined self-consistent run, so their difference is less sure."]}}, {"guests_per_nm2": 1.81, "guests'_spacing_along_their_rows_and_between_those_A": [5.8, 9.6], "doubts": ["Some of these results are doubtful; see the notes after them."], "results": {"r²SCAN": {"specific_resistance_fOhm_m2": 1.79, "conductance_per_fOhm_m2": 0.2826, "perfect_crystal's_ballistic_conductance_per_fOhm_m2": 0.572, "percent_of_channels_reflected": 50.6, "program's_estimate_of_the_k_sum's_error_in_the_conductance_percent": 0.7}, "PBEsol": {"specific_resistance_fOhm_m2": 1.74, "conductance_per_fOhm_m2": 0.2876, "perfect_crystal's_ballistic_conductance_per_fOhm_m2": 0.575, "percent_of_channels_reflected": 50.0, "program's_estimate_of_the_k_sum's_error_in_the_conductance_percent": 0.7}, "LAK": {"specific_resistance_fOhm_m2": 1.85, "conductance_per_fOhm_m2": 0.2774, "perfect_crystal's_ballistic_conductance_per_fOhm_m2": 0.571, "percent_of_channels_reflected": 51.4, "program's_estimate_of_the_k_sum's_error_in_the_conductance_percent": 0.7}}, "clean_boundary's_specific_resistance_fOhm_m2": {"r²SCAN": 1.74, "PBEsol": 1.71, "LAK": 1.78}, "added_resistance_fOhm_m2": {"r²SCAN": 0.05, "PBEsol": 0.02, "LAK": 0.08}, "added_as_percent_of_the_clean": {"r²SCAN": 3, "PBEsol": 1, "LAK": 4}, "agreement": "The change is within our margin of 3% in some of the methods.", "in_r²SCAN": {"guest's_neighbours_within_1.25_times_its_shortest_bonds_A": {"Sc": [2.47, 2.7, 2.99, 2.99], "Al": [2.58, 2.58]}, "widening_over_the_clean_boundary_A": 0.04, "grains'_slide_from_the_start_A": 0.21, "largest_change_in_a_distance_under_3.5_A_from_the_start_A": 0.15, "guest's_Bader_charge_e": -1.55}, "notes_on_the_results": {"doubts": ["In r²SCAN and PBEsol and LAK this cell or the clean one lacks the second, refined self-consistent run, so their difference is less sure."]}}], "the_boundary": {"about": "In r²SCAN, for the clean boundary in the periodic bicrystal. A bond joins unlike atoms within 3.61 Å. An atom is disturbed if its neighbours lie, as a root mean square, over a tenth of the shortest bond from their places in either grain.", "lattice_constants_A": [4.087, 4.087, 4.087], "energy_J_m2": 0.538, "excess_volume_A3_per_A2": 0.29, "repeat's_area_A2": 55.4, "the_boundary's_plane_is": "a mirror", "disturbed_atoms_per_nm2": 21.7, "net_bonds_missing_per_nm2": 7.2, "shortest_distances_A": {"bicrystal": {"Al–Al": 2.71, "Al–Sc": 2.82, "Sc–Sc": 2.94}, "bulk": {"Al–Al": 2.89, "Al–Sc": 2.89, "Sc–Sc": 4.09}}}, "structure_at_1.81_guests_per_nm2": {"guest's_place_among_the_atoms_between_counted_from_0": 28, "repeat_in_the_plane_A": [[5.7793, 0.0, 0.0], [2.8897, 9.584, 0.0]], "lower_crystal": {"fills_the_heights_below_A": 4.455, "vectors_A": [[5.7793, 0.0, 0.0], [2.8897, 9.584, 0.0], [2.8897, 2.6138, 1.2322]], "atoms_A": [["Sc", 4.335, 5.66, 5.071], ["Al", 2.89, 6.096, 7.535], ["Al", 5.78, 6.096, 7.535], ["Al", 4.335, 8.274, 6.303]]}, "atoms_between_A": [["Al", 2.892, 0.861, 5.07], ["Al", 5.778, 0.861, 5.07], ["Al", 7.224, 5.659, 5.082], ["Sc", 4.335, 5.656, 5.085], ["Al", 5.782, 3.48, 6.304], ["Al", 2.888, 3.48, 6.304], ["Al", 4.335, 8.26, 6.312], ["Sc", 7.224, 8.265, 6.314], ["Al", 4.335, 1.3, 7.518], ["Sc", 1.445, 1.29, 7.525], ["Al", 5.776, 6.096, 7.566], ["Al", 2.893, 6.096, 7.566], ["Al", 1.445, 3.925, 8.752], ["Sc", 4.335, 3.915, 8.783], ["Al", 2.89, 8.689, 8.783], ["Al", 5.778, 8.689, 8.783], ["Al", 2.869, 1.743, 9.956], ["Al", 5.799, 1.742, 9.956], ["Sc", 7.224, 6.518, 10.075], ["Al", 4.334, 6.531, 10.097], ["Al", 5.816, 4.357, 11.239], ["Al", 2.852, 4.357, 11.239], ["Sc", 4.334, 9.217, 11.239], ["Al", 7.223, 9.112, 11.259], ["Sc", 4.334, 2.12, 12.278], ["Al", 1.444, 2.207, 12.49], ["Al", 2.9, 7.128, 12.552], ["Al", 5.768, 7.127, 12.552], ["S", 4.334, 4.347, 13.347], ["Sc", 7.224, 4.898, 13.862], ["Al", 5.815, 0.161, 13.889], ["Al", 2.853, 0.16, 13.888], ["Al", 5.762, 7.183, 15.216], ["Al", 2.906, 7.183, 15.216], ["Sc", 4.334, 2.447, 15.262], ["Al", 1.444, 2.372, 15.281], ["Al", 7.224, 9.303, 16.382], ["Al", 2.878, 4.585, 16.468], ["Al", 5.791, 4.585, 16.468], ["Sc", 4.334, 9.36, 16.493], ["Al", 4.334, 6.73, 17.682], ["Al", 2.889, 1.939, 17.71], ["Al", 5.78, 1.939, 17.71], ["Sc", 7.224, 6.734, 17.72], ["Al", 1.445, 4.109, 18.905], ["Al", 2.887, 8.906, 18.937], ["Al", 5.782, 8.906, 18.938], ["Sc", 4.334, 4.114, 18.941], ["Sc", 1.445, 1.5, 20.18], ["Al", 4.334, 1.504, 20.183], ["Al", 5.779, 6.295, 20.177], ["Al", 2.89, 6.295, 20.177], ["Al", 5.78, 3.681, 21.41], ["Al", 2.888, 3.681, 21.41], ["Al", 4.334, 8.471, 21.413], ["Sc", 7.224, 8.477, 21.408], ["Al", 2.888, 1.067, 22.648], ["Al", 5.781, 1.067, 22.648], ["Al", 7.224, 5.863, 22.639], ["Sc", 4.334, 5.859, 22.646]], "upper_crystal": {"fills_the_heights_above_A": 23.266, "vectors_A": [[-5.7793, 0.0, 0.0], [-2.8897, -9.584, 0.0], [-2.8897, -2.6138, 1.2322]], "atoms_A": [["Sc", 4.334, 11.094, 20.185], ["Al", 5.779, 10.658, 22.65], ["Al", 2.889, 10.658, 22.65], ["Al", 4.334, 8.48, 21.417]]}}, "run_times": ["r²SCAN relaxation between two leads, in our DFT code (108 atoms): 16 s on one H200.", "r²SCAN relaxation of a bicrystal and its third vector, in our DFT code, 4 runs (88 to 176 atoms): 26 to 123 s each on 32 vCPUs (AMD EPYC, AMD EPYC 9755).", "r²SCAN relaxation between two leads, in our DFT code, 2 runs (108 to 216 atoms): 155 to 205 s each on 32 vCPUs (AMD EPYC, Intel Xeon).", "r²SCAN transmission in our DFT code (312 atoms): 300 s on one H100.", "PBEsol transmission in our DFT code (312 atoms): 228 s on one H100.", "LAK transmission in our DFT code (312 atoms): 507 s on one H100.", "r²SCAN transmission in our DFT code, 2 runs (156 atoms): 894 to 2,799 s each on 32 vCPUs (Intel Xeon).", "PBEsol transmission in our DFT code, 2 runs (156 atoms): 1,244 to 1,909 s each on 32 vCPUs (Intel Xeon).", "LAK transmission in our DFT code, 2 runs (156 atoms): 2,196 to 3,744 s each on 32 vCPUs (AMD EPYC 9755)."]}